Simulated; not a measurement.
{"formula": "SrSc2S3", "space_group": "P-3m1", "property": "Bader charges", "method": {"name": "r²SCAN, with Bader's analysis of the density", "program": "our DFT code", "known_error": "In our tests on over 100 crystals, our DFT code's and VASP's mean charges of an element differed by 0.01 e in the median, and by about 0.3 e at most, in perchlorates, where our DFT code's match a calculation with all the electrons."}, "notes": ["Sites are numbered by element in the order of the structure's list, and are given only where an element's atoms differ by 0.05 e or more.", "A Bader charge is not an oxidation state: in a salt it's usually smaller, and in an alloy it also counts how the atoms share the space.", "Our own script averages the atoms' charges, and gives any maximum of the density on a bond between two like atoms of a non-metal or metalloid to those atoms.", "Electrons between the atoms, as in an electride, count as an atom's unless the density has a maximum there."], "structure": {"cell": {"a": 3.847, "c": 9.536}, "sites": [["Sr", "1a", 0, 0, 0], ["Sc", "2d", "1/3", "2/3", 0.3557], ["S", "1b", 0, 0, 0.5], ["S", "2d", "1/3", "2/3", 0.8022]], "relaxed_in": "r²SCAN", "starting_structure": "a calculated one from the Open Quantum Materials Database"}, "values": {"mean_charges_e": {"Sr": 1.43, "Sc": 1.65, "S": -1.58}, "charges_of_unlike_sites_e": {"S1": -1.68, "S2": -1.53}, "mean_basin_volumes_Å3": {"Sr": 17.8, "Sc": 11.1, "S": 27.4}}, "ground_state": {"method": "r²SCAN", "program": "our DFT code", "energy_above_hull_meV_per_atom": 67, "magnetic_order": "none"}, "run_times": {"this_property": ["Our DFT code, r²SCAN single point with Bader charges (6 atoms, 882 k-points): 9 s on 4 vCPUs (AMD EPYC)."]}}